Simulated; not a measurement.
{"formula": "BaRhRuO6", "space_group": "P312", "property": "infrared spectrum", "method": {"name": "PBEsol+U (U = 3.5 eV on Rh and 3.5 eV on Ru), from the harmonic vibrations at Γ and the Born charges", "program": "dft", "known_error": "In our tests of r²SCAN on 200 measured infrared and Raman lines of 41 crystals, half of the frequencies were within 1.6% and nine in ten within 7%, soft ones worst, but no intensity was compared with a measurement; none of those tests was on a magnet or was in PBEsol+U."}, "notes": ["By symmetry, the optical modes are 3A1, seen in Raman spectra alone; 5A2, seen in infrared spectra alone; and 8E, seen in both Raman and infrared spectra.", "Only a few kinds of bond are examined in naming a mode's motion, so it may also stretch others.", "The lines are at their harmonic, transverse frequencies. Stability away from Γ wasn't calculated. Intensities are areas, averaged over directions and for a mole of the formula as it's written. A relative one has the largest as 100, and is null where symmetry forbids the line. Brackets give the direction of the field that is absorbed. Only the main shares of the kinetic energy are given.", "The remaining notes are on the crystal's structure and ground state.", "The ground state leaves out spin–orbit coupling, which is strong on Rh and Ru, and can change or remove the moments, and with them the order and any gap.", "r²SCAN can choose the wrong magnetic order, or give one to a crystal that really has none."], "caution": "The crystal's structure or ground state is in some doubt; see the notes after the results.", "structure": {"cell": {"a": 5.246, "c": 5.595}, "sites": [["Ba", "1a", 0, 0, 0], ["Rh", "1d", "1/3", "2/3", 0.5], ["Ru", "1f", "2/3", "1/3", 0.5], ["O", "6l", 0.3936, 0.0052, 0.3091]], "relaxed_in": "r²SCAN", "starting_structure": "a calculated one from the Alexandria database"}, "values": {"infrared_active_lines": 13, "strongest_line_cm-1": null}, "ground_state": {"method": "r²SCAN", "program": "dft", "energy_above_hull_meV_per_atom": 21, "magnetic_order": "antiferromagnetic"}, "notes_on_the_results": {"notes": ["In r²SCAN the gap is under 0.3 eV, so the crystal was relaxed again in PBEsol+U, with a U of 3.5 eV on Rh and 3.5 eV on Ru. These results are for that crystal, and the structure that is given is the one from which it began. The new cell is 1.7% smaller, and its gap on the k-mesh is 0.15 eV. In PBEsol+U the gap is only 0.09 eV, under our limit of 0.1 eV, below which the response to a field may not be converged. So the spectrum's numbers are only as calculated, and none but the number of lines counts as a value.", "The Born charges, as means over directions and each element's atoms, are 2.90 for Ba, 4.49 for Rh, 5.37 for Ru and −2.13 for O. A line's dipole needn't follow from the mean Born charges, since their principal values run from 2.33 to 4.06 for Ba, from 1.72 to 5.88 for Rh, from 2.79 to 6.67 for Ru and from −3.88 to −0.81 for O.", "The remaining notes are on the crystal's structure and ground state.", "Without a U, the gap in r²SCAN of a compound with moments on an open d shell can be several times too narrow."]}, "run_times": {"this_property": ["PBEsol+U single point, 13 runs (18 atoms, spin-polarised): from 5 s (32 k-points, light settings) to 17 s (192 k-points) on 4 vCPUs, summing to 2.5 min.", "PBEsol+U single point (18 atoms, 500 k-points, spin-polarised): 9 s on 16 vCPUs (AMD EPYC).", "PBEsol+U search for the lowest filling of the orbitals, 2 runs (18 atoms, 12 k-points, spin-polarised, light settings): 5 to 37 s each on 4 vCPUs (AMD EPYC).", "PBEsol+U relaxation (18 atoms, 196 k-points, spin-polarised, 5 steps): 10 s on 16 vCPUs (AMD EPYC).", "PBEsol+U single point with band energies, 3 runs (18 atoms, 500 k-points, spin-polarised): from 20 s (bands at 69 k-points) to 26 s (bands at 17 k-points) on 16 vCPUs (Intel Xeon), summing to 66 s.", "PBEsol+U DFPT Γ-point phonons, permittivity and Born charges with their ground state (18 atoms, 196 k-points, 324-point k-mesh for the density and further k-points of its own for the field's response, spin-polarised): 9.2 min on 32 vCPUs (AMD EPYC).", "Together these used 5.5 vCPU-hours."]}}